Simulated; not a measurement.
{"formula": "Ba5Rh3", "space_group": "P6_3/mcm", "property": "Bader charges", "method": {"name": "r²SCAN, with Bader's analysis of the density", "program": "our DFT code", "known_error": "In our tests on over 100 crystals, our DFT code's and VASP's mean charges of an element differed by 0.01 e in the median, and by about 0.3 e at most, in perchlorates, where our DFT code's match a calculation with all the electrons."}, "notes": ["Sites are numbered by element in the order of the structure's list, and are given only where an element's atoms differ by 0.05 e or more.", "A Bader charge is not an oxidation state: in a salt it's usually smaller, and in an alloy it also counts how the atoms share the space.", "Our own script averages the atoms' charges, and gives any maximum of the density on a bond between two like atoms of a non-metal or metalloid to those atoms.", "Electrons between the atoms, as in an electride, count as an atom's unless the density has a maximum there."], "structure": {"cell": {"a": 8.957, "c": 7.394}, "sites": [["Ba", "4d", "1/3", "2/3", 0], ["Ba", "6g", 0.2668, 0, 0.25], ["Rh", "6g", 0.6234, 0, 0.25]], "relaxed_in": "r²SCAN", "starting_structure": "a calculated one from the Alexandria database"}, "values": {"mean_charges_e": {"Ba": 0.98, "Rh": -1.63}, "charges_of_unlike_sites_e": {"Ba1": 1.02, "Ba2": 0.94}, "mean_basin_volumes_Å3": {"Ba": 29.8, "Rh": 36.0}}, "ground_state": {"method": "r²SCAN", "program": "our DFT code", "energy_above_hull_meV_per_atom": 61, "magnetic_order": "none"}, "run_times": {"this_property": ["Our DFT code, r²SCAN single point with Bader charges (16 atoms, 252 k-points): 14 s on 16 vCPUs (Intel Xeon)."]}}